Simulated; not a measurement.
{"title": "Ga(CH₃)₃(g) → Ga(CH₃)₂* + CH₃*, at two bonded surface atoms (bare Al and bare N) on AlN(11-20)", "sort": "dissociative adsorption", "process": "epitaxy on AlN from the vapour, or its doping, pretreatment or contamination", "equation": "Ga(CH₃)₃(g) → Ga(CH₃)₂* + CH₃*", "surface": "AlN(11-20): the unreconstructed a-plane. It is clean. The site is two bonded surface atoms (Al and N), which are bare. In the equation, * marks a group on the surface.", "molecules": ["trimethylgallium"], "series": [{"series": "dissociative adsorption, as the crystal changes (reaction: Ga(CH₃)₃(g) → Ga(CH₃)₂* + CH₃*; face: (11-20); cover of the other sites: none; site: two bonded surface atoms)", "what_changes": "the crystal", "here": "AlN, at two bonded surface atoms (bare Al and bare N)"}, {"series": "dissociative adsorption, as the face changes (reaction: Ga(CH₃)₃(g) → Ga(CH₃)₂* + CH₃*; crystal: AlN; cover of the other sites: none)", "what_changes": "the face", "here": "(11-20), at two bonded surface atoms (bare Al and bare N)"}, {"series": "dissociative adsorption, as the reaction changes (crystal: AlN; face: (11-20); cover of the other sites: none; at two bonded surface atoms (bare Al and bare N))", "what_changes": "the reaction", "here": "Ga(CH₃)₃(g) → Ga(CH₃)₂* + CH₃*"}], "method": {"slab": "The slab has 5 atomic layers, and was built at the bulk's r²SCAN+rVV10 lattice constants. Its lowest layer is held, as is the underside's ending of H. The top's reconstruction and cover were chosen, and weren't tested against others. For this record DFT relaxed all but the 32 held atoms of the slab's 96 (Al₄₀N₄₀H₁₆), in a periodic cell of 10.75 by 9.95 Å at 90° (1.07 nm²) that is 25 Å high.", "dft": "Plane-wave PAW DFT in our DFT code, with a cutoff of 510 eV (around which the plane waves fade out), a 2×2 mesh of k-points shifted from Γ by 0.5 and 0.5 of a step, Gaussian smearing of 0.02 eV and a dipole correction. Each gas is one molecule in a box, at the same cutoff. Structures were converged on r²SCAN+rVV10's own forces, to 0.03 eV/Å unless a doubt says otherwise, by our optimiser, in which a learned potential only chooses the next point. Each energy is then a single point with a search for lower electronic states, magnetic ones included. The values in HSE06-D3(BJ), rev-vdW-DF2, RPBE and ωB97M-V are such single points on r²SCAN+rVV10's structures, and not those methods' own minima or saddles. RPBE has no dispersion term, so can put a state that dispersion binds, as it does a large adsorbed molecule, far too high.", "search": "Paths were searched with the potential PET-MAD (PET-MAD-S 1.6, learned from r²SCAN without spin), with D3(BJ) added. From 2 choices of reacting atoms it relaxed 101 poses with the bonds half made, tried to climb from 16 of them to saddles, and drove the bonds from 10 other starts, and found 4 paths, repeats included. The choices were of these sorts: Ga(CH₃)₂ goes to the Al atom and CH₃ to the N atom; Ga(CH₃)₂ goes to the N atom and CH₃ to the Al atom. 3 of the lowest paths were then tried in DFT. The record gives one that runs downhill from the gas if there is one, and otherwise the lowest, preferring those without side reactions. A lower path, or another reaction altogether, may exist. Any barrier between the gas and the path's start wasn't searched for in DFT.", "zero_point_terms": "They are harmonic, from the vibrations of 19 atoms at and around the reacting bonds, with all the others held. Each is for r²SCAN+rVV10's own states, and needn't suit a method whose value is between others.", "warnings": "The optimiser's points go through the program's interface for dynamics, which can warn of a trajectory's energy whenever the search jumps to an unrelated structure. A real change of electronic state at a given structure shows against its single point, and is then listed as a doubt."}, "known_errors": ["This sort of step missed our check against measurements. Against 3 measured activation energies of hydrides' and HCl's sticking on Si(001) and Ge(001), with zero-point terms added and the lowest of our mechanisms for each, r²SCAN+rVV10 was off by 0.33 eV on average (98% of their mean size), and too low in each. On the same structures the error was 0.26 eV (77%) in HSE06-D3(BJ), 0.21 eV (62%) in rev-vdW-DF2, 0.19 eV (57%) in RPBE. An apparent activation energy of sticking is only a rough measure of the saddle's energy from the gas.", "In 94 random steps of this kind, a second search with two to four times the tries found a path more than 0.1 eV lower, or one with no barrier, in 6, where barriers averaged 1.0 eV. Six slower ones hadn't ended, and neither search can find a mechanism that wasn't among its routes.", "On our structures, mostly of non-metals, VASP's single points repeated 133 of r²SCAN+rVV10's barriers to 0.008 eV on average (1% of their mean size), and 159 reaction energies to 0.012 eV (1%). A finer k-mesh moved such values by under 0.01 eV on average (under 1%), and by 0.17 eV at most.", "Energies are electronic ones, extrapolated to no smearing, with no zero-point, thermal or entropy terms and no spin–orbit coupling. They hold for this slab and coverage, and the slab's size wasn't varied for this case."], "reacting_bonds": {"site_and_mechanism": "Ga(CH₃)₂ goes to the N atom and CH₃ to the Al atom", "bonds_to_form": ["Ga97–N7", "C98–Al10"], "bonds_to_break": ["Ga97–C98"]}, "outcome": "No saddle was found, and the barrier is unknown. The atoms were dragged into the product's bonding, and fell out of it when they were let go.", "values": [{"quantity": "barrier", "definition": "No saddle was found, in r²SCAN+rVV10. The other methods didn't test that.", "eV": null}, {"quantity": "adsorption energy", "definition": "The energy of the adsorbed complex less that of the reactants apart. It's negative where the gas binds, before it reacts. Only places near the reacting sites were searched.", "eV": {"r²SCAN+rVV10": -2.36, "HSE06-D3(BJ)": -2.57, "rev-vdW-DF2": -1.98, "RPBE": -0.78, "ωB97M-V": -2.32}, "agreement": "The slab's 4 methods with dispersion agree on the sign, and span 0.59 eV, or 25% of r²SCAN+rVV10's value. RPBE, without dispersion, has the same sign as r²SCAN+rVV10.", "zero_point_term_to_add_eV": {"r²SCAN+rVV10": 0.09}}, {"quantity": "reaction energy to the lowest product found", "definition": "The same equation's energy, to the lowest product of a separate search over sites and conformers, which a learned potential proposed and DFT relaxed. No path to that product was calculated. This case's series take this value. Its route or site, before it relaxed: Ga(CH₃)₂ goes to the N atom and CH₃ to the Al atom. In it N7 is bonded to Al5, Ga97, Al25 and Al10; Al10 is bonded to N12, N24, C98 and N7; Ga97 is bonded to N7, C106, C102, Al9 and Al13; C98 is bonded to H100, H101, H99 and Al10.", "eV": {"r²SCAN+rVV10": -1.95, "HSE06-D3(BJ)": -2.19, "rev-vdW-DF2": -1.67, "RPBE": -0.44, "ωB97M-V": -2.0}, "agreement": "The slab's 4 methods with dispersion agree on the sign, and span 0.52 eV, or 27% of r²SCAN+rVV10's value. RPBE, without dispersion, has the same sign as r²SCAN+rVV10."}], "states": {"about": "All of these are r²SCAN+rVV10's, unless a key names another method. An atom's number is its place in the cell, and a bonded neighbour is any atom within about 1.3 times the sum of the covalent radii, which at a saddle can be a mere contact. Energies count from the surface before the step, with any arriving gas far away. A slab's gap and edges are those of the whole thin slab at its k-points, surface states and underside included, so they aren't the material's own. Those points omit Γ, so they can overstate even the slab's gap, and serve only to compare states. Where a molecule has no bound empty level, its LUMO is a state of its box. The dipole is the whole cell's, and is positive where its positive end is on top.", "in_order": [{"state": "the surface before the step", "is": "a minimum", "bonded_neighbours_Å": {"N7": "Al5 1.78, Al10 1.79, Al25 1.85", "Al10": "N12 1.78, N7 1.79, N24 1.85"}, "bader_charges_e": {"N7": -2.44, "Al10": 2.44}, "gap_eV": {"r²SCAN+rVV10": 4.05, "HSE06-D3(BJ)": 4.75}, "band_edges_from_the_vacuum_eV": {"r²SCAN+rVV10": {"highest_filled": -6.04, "lowest_empty": -1.99}, "HSE06-D3(BJ)": {"highest_filled": -6.51, "lowest_empty": -1.76}}, "dipole_e_Å": 0.8}, {"state": "the arriving gas", "is": "a molecule of GaC₃H₉", "lengths_Å": {"Ga97–C98": 1.96}, "bonded_neighbours_Å": {"Ga97": "C102 1.96, C98 1.96, C106 1.96", "C98": "H100 1.09, H101 1.09, H99 1.09, Ga97 1.96"}, "bader_charges_e": {"Ga97": 1.31, "C98": -0.41}, "homo_lumo_gap_eV": {"r²SCAN+rVV10": 5.45, "HSE06-D3(BJ)": 6.18}}, {"state": "the adsorbed complex", "is": "a minimum off the path, the lowest that was found with the gas whole, which may lie at another site", "energy_eV": -2.36, "lengths_Å": {"Ga97–C98": 1.98, "Ga97–N7": 1.98, "C106–Al5": 2.12}, "bonded_neighbours_Å": {"Al5": "N4 1.81, N7 1.89, N19 1.89, C106 2.12", "N7": "Al10 1.82, Al5 1.89, Al25 1.89, Ga97 1.98", "Ga97": "C102 1.96, C98 1.98, C106 2.19, N7 1.98", "C98": "H99 1.09, H100 1.10, H101 1.11, Ga97 1.98, Al9 2.39", "C106": "H109 1.09, H108 1.09, H107 1.11, Al5 2.12, Ga97 2.19"}, "bader_charges_e": {"Al5": 2.49, "N7": -2.33, "Ga97": 1.42, "C98": -0.56, "C106": -0.77, "sum over the atoms from the gas": -0.24}, "gap_eV": {"r²SCAN+rVV10": 3.96, "HSE06-D3(BJ)": 4.72}, "dipole_e_Å": 0.97, "other_bonds_since_the_reactants": "Al5–C106 and Al9–C98 formed"}, {"state": "the path's start", "is": "a minimum", "energy_eV": -2.14, "lengths_Å": {"Ga97–N7": 1.98, "C98–Al10": 2.14, "Ga97–C98": 2.2}}, {"state": "the path's end", "is": "no minimum, but the point to which the atoms were dragged", "energy_eV": -2.04, "lengths_Å": {"Ga97–N7": 1.93, "C98–Al10": 2.04, "Ga97–C98": 2.57}}]}, "structures": {"about": "Positions in Å of the reacting groups and the atoms that hold them, with the vacuum along +z. The slab is periodic in its plane, so two bonded atoms may be printed a cell apart. The minima and saddles are r²SCAN+rVV10's.", "the path's start": "Al5 4.64 2.54 13.29; N7 4.49 4.34 13.46; Al10 6.24 5.06 13.49; N12 6.25 6.87 13.45; N24 7.16 4.39 12.00; Al25 3.57 5.00 11.98; Ga97 4.49 4.73 15.40; C98 6.68 4.62 15.55; H99 6.85 5.42 16.27; H100 6.71 3.65 16.04; H101 7.64 4.61 14.98; C102 3.79 3.17 16.38; H103 3.93 3.26 17.45; H104 2.72 3.05 16.19; H105 4.29 2.25 16.07; C106 3.86 6.60 15.66; H107 3.14 6.91 14.87; H108 3.26 6.73 16.56; H109 4.69 7.32 15.75"}, "run_times": ["relaxations with the learned potential PET-MAD and D3(BJ) (96 atoms): 39 s on 8 vCPUs (AMD EPYC).", "search for the step's paths with the learned potential PET-MAD and D3(BJ) (109 atoms): 3,272 s on 16 vCPUs (AMD EPYC).", "r²SCAN+rVV10 relaxation in our DFT code, with the learned potential PET-MAD choosing the steps, 7 runs (96 to 109 atoms): 40 to 197 s each on 16 vCPUs (AMD EPYC, AMD EPYC 9755, Intel Xeon).", "r²SCAN+rVV10 single point in our DFT code, with a search for lower electronic states, 9 runs (96 to 109 atoms): 56 to 173 s each on 16 vCPUs (AMD EPYC, Intel Xeon).", "r²SCAN+rVV10 relaxation of a molecule in our DFT code, with the learned potential PET-MAD choosing the steps (13 atoms): 19 s on 8 vCPUs (AMD EPYC).", "r²SCAN+rVV10 single point of a molecule in our DFT code, with a search for lower electronic states (13 atoms): 30 s on 8 vCPUs (AMD EPYC).", "r²SCAN+rVV10 search for saddles and their ends in our DFT code, with the learned potential PET-MAD choosing the steps (109 atoms): 4,110 s on 16 vCPUs (Intel Xeon Platinum 8488C).", "rev-vdW-DF2 single point of a molecule in our DFT code, with a search for lower electronic states (13 atoms): 15 s on 8 vCPUs (AMD EPYC).", "RPBE single point of a molecule in our DFT code, with a search for lower electronic states (13 atoms): 14 s on 8 vCPUs (AMD EPYC).", "HSE06-D3(BJ) single point of a molecule in our DFT code, with a search for lower electronic states (13 atoms): 25 s on 8 vCPUs (AMD EPYC).", "ωB97M-V single point of a molecule in our DFT code, with a search for lower electronic states (13 atoms): 55 s on 8 vCPUs (AMD EPYC).", "rev-vdW-DF2 single point in our DFT code, with a search for lower electronic states, 3 runs (96 to 109 atoms): 52 to 88 s each on 16 vCPUs (AMD EPYC, Intel Xeon).", "RPBE single point in our DFT code, with a search for lower electronic states, 3 runs (96 to 109 atoms): 51 to 97 s each on 16 vCPUs (AMD EPYC, Intel Xeon).", "HSE06-D3(BJ) single point in our DFT code, with a search for lower electronic states, 3 runs (96 to 109 atoms): 268 to 817 s each on 16 vCPUs (AMD EPYC, Intel Xeon).", "ωB97M-V single point in our DFT code, with a search for lower electronic states, 3 runs (96 to 109 atoms): 822 to 1,715 s each on 16 vCPUs (AMD EPYC, Intel Xeon).", "r²SCAN+rVV10 force constants by finite differences in our DFT code, 2 runs (96 to 109 atoms): 372 to 734 s each on 16 vCPUs (AMD EPYC, Intel Xeon).", "r²SCAN+rVV10 force constants by finite differences in our DFT code (13 atoms): 217 s on 8 vCPUs (AMD EPYC).", "search for the lowest product with the learned potential PET-MAD and D3(BJ) (109 atoms): 502 s on 16 vCPUs (AMD EPYC)."]}